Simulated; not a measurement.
{"formula": "Sc3Pt2In3", "space_group": "P-62m", "property": "orbital make-up of the electronic states", "method": {"name": "r²SCAN, with Löwdin's projections of the states", "program": "our DFT code", "known_error": "In our tests on 61 crystals, our DFT code and VASP agreed within 0.05 eV on a centre and 1 point on a share nine times in ten, but another choice of orbitals often changes a share by 10 to 60% of itself, and typically moves a centre by 0.1 eV, or by 0.3 for an early metal's d and 0.7 for a metal's p."}, "notes": ["Our DFT code projects the states on free atoms' orbitals, made orthogonal by Löwdin's method, and our own script averages over energy, so counts and shares are approximate.", "A shell's centre is the mean energy of the middle 80% of its filled states, over all its element's atoms, and its marks are the means around their 10% and 90% points. Its count includes its share of the bonds, so a formally empty shell has one too.", "Energies are from the Fermi level, and states are counted down to −12 eV, or −17 for Sc 3d, In 5s and In 5p. A shell may have gaps between its marks, so its centre is a mean and needn't be a level. Weight in a distant band can pull a mark far out, and the centre too.", "Densities of states are of both spins, and are converged to about 5%, except beside narrow peaks and in dips. Those at the Fermi level are averaged over about 0.1 eV, so beside a steep edge they take in its tail.", "The rest of the states lies in shells that aren't named, such as most elements' outer s, or in no orbital, as between the atoms. Most metals' empty p shells aren't projected on, so their neighbours' counts and shares take in part of that weight.", "The d shell of Sc is wide enough to take in part of the neighbours' states, so its weight in the filled states and at the Fermi level can be too high.", "These states are calculated without spin–orbit coupling, which would split In 5p and Pt 5d."], "values": {"filled_shells": {"Sc 3d": {"electrons_per_atom": 1.8, "centre_eV": -2.37, "lower_mark_eV": -5.2, "upper_mark_eV": -0.3}, "Pt 5d": {"electrons_per_atom": 9.0, "centre_eV": -3.72, "lower_mark_eV": -4.7, "upper_mark_eV": -2.4}, "In 5s": {"electrons_per_atom": 1.2, "centre_eV": -5.89, "lower_mark_eV": -8.4, "upper_mark_eV": -2.1}, "In 5p": {"electrons_per_atom": 2.4, "centre_eV": -2.85, "lower_mark_eV": -6.6, "upper_mark_eV": -0.5}}, "states_at_the_fermi_level_per_eV_per_atom": 0.56, "mean_states_per_eV_per_atom_in_ranges_from_the_fermi_level": {"−1.5 to 0 eV": 0.55, "−0.3 to 0 eV": 0.49, "0 to 0.3 eV": 0.51, "0 to 1.5 eV": 0.55}, "shares_at_the_fermi_level_percent": {"Sc 3d": 51, "In 5p": 28, "Pt 5d": 6, "In 5s": 2, "the rest": 13}, "states_at_the_fermi_level_per_eV_per_atom_of_its_element": {"Sc 3d": 0.75, "Pt 5d": 0.14, "In 5s": 0.035, "In 5p": 0.42}}, "structure": {"cell": {"a": 7.465, "c": 3.355}, "sites": [["Sc", "3f", 0.4218, 0, 0], ["Pt", "2d", "1/3", "2/3", 0.5], ["In", "3g", 0.7664, 0, 0.5]], "relaxed_in": "r²SCAN", "starting_structure": "a calculated one from the Open Quantum Materials Database"}, "ground_state": {"method": "r²SCAN", "program": "our DFT code", "energy_above_hull_meV_per_atom": 0, "magnetic_order": "none"}, "notes_on_the_results": {"notes": ["Within 1.5 eV of the Fermi level the density of states, per eV and atom and averaged over about 0.1 eV, is highest (0.91) at +1.35 eV. Within 1.5 eV of the Fermi level it is lowest (0.36) at +0.50 eV."]}, "run_times": {"this_property": ["Our DFT code, r²SCAN single point with density of states (8 atoms, 396 k-points, 2,000-point k-mesh for the density of states): 54 s on 4 vCPUs (AMD EPYC)."]}}